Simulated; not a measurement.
{"formula": "Hf3TaSb", "space_group": "C2/m", "property": "electric field gradients and quadrupole couplings", "method": {"name": "r²SCAN", "program": "dft", "known_error": "In our tests on 74 crystals, 83 quadrupole couplings of various elements lay typically 10% from the measured ones, and within 25% four times in five, though small ones can be far off."}, "notes": ["The gradients are for atoms at rest. Vzz is the tensor's principal value of largest size. A coupling is the size of eQVzz/h, for the isotope's tabulated quadrupole moment Q (Stone, IAEA, INDC(NDS)-0833, 2021). A site's number counts its element's sites in the structure's order.", "Spin–orbit coupling is left out, which can move the gradients at and beside Hf, Ta and Sb. In our tests it moved some heavy elements' by next to nothing, and Bi's in Bi₂Se₃ by over half."], "caution": "Some of these results are doubtful; see the notes after them.", "values": {"sites": {"Hf1": {"Vzz_1e21_V_per_m2": -7.47, "asymmetry": 0.6, "isotope": "177Hf", "quadrupole_coupling_size_MHz": 609, "highest_NQR_line_MHz": 126}, "Hf2": {"Vzz_1e21_V_per_m2": -6.29, "asymmetry": 0.39, "isotope": "177Hf", "quadrupole_coupling_size_MHz": 513, "highest_NQR_line_MHz": 108}, "Hf3": {"Vzz_1e21_V_per_m2": 14.6, "asymmetry": 0.19, "isotope": "177Hf", "quadrupole_coupling_size_MHz": 1187, "highest_NQR_line_MHz": 253}, "Ta": {"Vzz_1e21_V_per_m2": 16.2, "asymmetry": 0.08, "isotope": "181Ta", "quadrupole_coupling_size_MHz": 1243, "highest_NQR_line_MHz": 266}, "Sb": {"Vzz_1e21_V_per_m2": 10.6, "asymmetry": 0.1, "Vzz_axis": "along its bonds to Hf and Ta", "isotope": "121Sb", "quadrupole_coupling_size_MHz": 139, "highest_NQR_line_MHz": 41.6}}}, "structure": {"cell": {"a": 16.222, "b": 3.62, "c": 7.323, "beta": 103.32}, "sites": [["Hf", "4i", 0.0989, 0, 0.0423], ["Hf", "4i", 0.0998, 0, 0.5581], ["Hf", "4i", 0.2959, 0, 0.6604], ["Ta", "4i", 0.3002, 0, 0.1368], ["Sb", "4i", 0.4966, 0, 0.7477]], "relaxed_in": "r²SCAN", "starting_structure": "a calculated one from the Alexandria database"}, "ground_state": {"method": "r²SCAN", "program": "dft", "energy_above_hull_meV_per_atom": 102, "magnetic_order": "none"}, "notes_on_the_results": {"notes": ["By Löwdin's projections, Sb's p orbital along the axis of Vzz holds 1.19 electrons, and the two across it 1.25 each on average. These counts move charge from anions to cations, so they compare only between sites with like neighbours, and to about 0.03 electron. In our tests an imbalance of under 0.2 electron followed the gradient poorly.", "At Hf1, Hf2, Hf3 and Ta, a coarser mesh of k-points may change the gradient by up to a quarter, or by 0.04 × 10²¹ V/m² where it is small."]}, "run_times": {"this_property": ["r²SCAN single point with electric field gradients, 2 runs (10 atoms): 38 s (972 k-points) and 1.9 min (2,112 k-points) on 16 vCPUs (Intel Xeon).", "r²SCAN single point (10 atoms, 450 k-points): 45 s on 16 vCPUs (Intel Xeon).", "Together these used 53 vCPU-minutes."]}}